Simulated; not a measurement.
{"formula": "NaInS2", "space_group": "R-3m", "property": "elastic stiffness", "method": {"name": "r²SCAN, from the stresses under strains of about 1% with the atoms relaxed, at 0 K", "program": "dft", "known_error": "In our tests of r²SCAN on semiconductors and insulators without moments, the bulk modulus was typically 6% from the measured one (167 crystals), and the shear modulus 4%, mostly too high (57)."}, "notes": ["The constants are the independent ones, in Voigt's notation, with x along a and y in the plane of a and b.", "The first three moduli are a polycrystal's, as Hill's means of Reuss's and Voigt's bounds, and they give the sound speeds and the Debye temperature. The hydrostatic bulk modulus is a single crystal's, in the limit of zero pressure. The minimum conductivity is Cahill's estimate of what vibrations alone would carry in the same solid fully disordered, at high temperature, and isn't the crystal's.", "An elastically stable crystal can still have unstable vibrations.", "The remaining notes are on the crystal's structure and ground state.", "The gap in r²SCAN is typically 20 to 30% too narrow, by our tests."], "caution": "The crystal's structure or ground state is in some doubt; see the notes after the results.", "values": {"bulk_modulus_GPa": 53.0, "shear_modulus_GPa": 32.9, "young_modulus_GPa": 81.9, "poisson_ratio": 0.24, "elastically_stable": true, "elastic_constants_GPa": {"C11": 114, "C12": 38.8, "C13": 25.7, "C33": 79.4, "C44": 28.8, "C14": 3.0}, "density_g_per_cm3": 3.99, "hydrostatic_bulk_modulus_GPa": 51.7, "bulk_modulus_bounds_GPa": [51.7, 54.2], "shear_modulus_bounds_GPa": [32.4, 33.5], "universal_anisotropy_index": 0.21, "bulk_over_shear_modulus": 1.61, "young_moduli_along_x_y_z_GPa": [96.2, 96.2, 70.7], "linear_compressibilities_along_x_y_z_per_TPa": [4.97, 4.97, 9.37], "longitudinal_sound_speed_km_per_s": 4.93, "transverse_sound_speed_km_per_s": 2.87, "mean_sound_speed_km_per_s": 3.19, "debye_temperature_K": 344, "minimum_lattice_thermal_conductivity_W_per_m_K": 0.78}, "structure": {"cell": {"a": 3.822, "c": 19.915}, "sites": [["Na", "3a", 0, 0, 0], ["In", "3b", 0, 0, 0.5], ["S", "6c", 0, 0, 0.24]], "relaxed_in": "r²SCAN", "starting_structure": "a measured one from the Crystallography Open Database"}, "ground_state": {"method": "r²SCAN", "program": "dft", "energy_above_hull_meV_per_atom": 0, "magnetic_order": "none"}, "notes_on_the_results": {"notes": ["The remaining notes are on the crystal's structure and ground state.", "Learned potentials relaxed some other structures of this formula and put them higher, and DFT didn't calculate them, so one may still be lower."]}, "run_times": {"this_property": ["r²SCAN relaxation in a fixed cell for the elastic constants, 5 runs (4 atoms, 256 k-points): from 7 s to 12 s (both of those: 2 steps) on 4 vCPUs (AMD EPYC), summing to 50 s."]}}